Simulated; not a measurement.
{"formula": "RbAmO2(CO3)", "space_group": "P6_3/mmc", "property": "refractive index and optical absorption", "method": {"name": "r²SCAN by independent particles, moved to HSE06's gap, without excitons, local fields, phonons or spin–orbit coupling", "program": "dft", "known_error": "We have no test on magnets, and in our tests on 54 other crystals with direct gaps over 1.2 eV, it missed the refractive index measured below the gap by 3% on average."}, "notes": ["Spin–orbit coupling, which is left out, splits a partly filled f shell, and may change the gap and this spectrum markedly.", "The onsets share the error of HSE06's gap. We have no test on such magnets, and in our tests on four magnetic dioxides of actinides HSE06 missed the measured gap by 0.3 eV on average.", "The remaining notes are on the crystal's structure and ground state.", "Nearly all the compounds of Am from which the hull is built are copies of like elements' compounds, so a missing competing phase is likelier than usual.", "A partly filled 5f shell has several states in r²SCAN, and a calculation can end in one that is up to 0.1 eV per atom above the lowest, with another gap and another ranking of the magnetic orders. In our tests against measurement, r²SCAN bound trivalent americium too weakly, by about 0.8 eV for each Am atom, and tetravalent by 0.4. So it can make americium divalent where it really isn't.", "r²SCAN puts the filled 5f levels of americium too high and the empty ones too low, so the real gap may be much wider than r²SCAN's, as it was by 1.5 to 2 eV in our tests of three dioxides.", "r²SCAN can choose the wrong magnetic order, or give one to a crystal that really has none."], "caution": "Some of these results are doubtful; see the notes after them.", "values": {"refractive_index_at_long_wavelengths": 1.78, "electronic_permittivity": 3.17, "refractive_index_at_589_nm": 1.87, "refractive_index_at_589_nm_by_polarisation": {"across c": 1.84, "along c": 1.92}, "birefringence_at_long_wavelengths": 0.197, "birefringence_at_589_nm": 0.165, "abbe_number": null, "onset_of_direct_absorption_at_1_per_μm_eV": 2.53, "onset_above_band_gap_eV": 0.15, "onset_of_direct_absorption_at_10_per_μm_eV": 2.59, "direct_absorption_at_589_nm_per_μm": 0, "efficiency_of_an_ideal_solar_cell_0.5_μm_thick_by_direct_absorption_percent": 9.4}, "structure": {"cell": {"a": 5.148, "c": 10.5}, "sites": [["Rb", "2a", 0, 0, 0], ["Am", "2c", "1/3", "2/3", 0.25], ["C", "2d", "1/3", "2/3", 0.75], ["O", "4f", "1/3", "2/3", 0.0787], ["O", "6h", 0.8108, 0.6216, 0.25]], "relaxed_in": "r²SCAN", "starting_structure": "a measured one from the Crystallography Open Database"}, "ground_state": {"method": "r²SCAN", "program": "dft", "energy_above_hull_meV_per_atom": 10, "magnetic_order": "antiferromagnetic", "kind_of_order_is_decided_in_this_method": false}, "notes_on_the_results": {"notes": ["Every transition is moved up by 2.11 eV, which makes the least direct gap 2.53 eV, as in HSE06. The band gap in HSE06 is 2.38 eV, and without phonons nothing is absorbed between the two.", "The transition across r²SCAN's least direct gap, at Γ, is forbidden or nearly so: its Kane energy 2|p|²/m is under 0.01 eV. No transition at that point up to 3.0 eV higher has a mean Kane energy of 1 eV. But absorption is strong just above that gap, so the transition across the least direct gap doesn't describe the edge.", "Some polarisation reaches 1 per μm at 2.53 eV, and each has done so by 4.88 eV. But they don't all reach it at once until 5.75 eV. By axis, it is first reached at 2.53 eV across c and 4.88 eV along c.", "Up to 10 eV, the mean ε₂, smoothed, has 5 peaks, of which the lowest in energy and the most prominent are 1.5 at 2.7 eV, 0.76 at 5.9 eV, 2.8 at 7.4 eV and 1.1 at 8.4 eV.", "The mean index rises by 0.3913 from 656 to 486 nm, for an Abbe number of 2.2, which doesn't count, since the crystal absorbs at or near those wavelengths.", "Sunlight (AM1.5G) offers 7.8 mA/cm² above the band gap of 2.38 eV, of which a film 500 nm thick on a mirror, with no reflection at its front, absorbs 5.0 by direct transitions. With only the radiative loss of a perfect absorber with that gap, a film's efficiency would be 9.4%. That is as uncertain as the absorption near the edge.", "The shift exceeds the gap that it corrects, so the strength of the absorption near the edge is uncertain. Where that absorption is strong, the index is uncertain too, even at long wavelengths. In a magnet one shift for all transitions is crude, and those within an ion's own shell, which colour many such crystals, are missing. Its magnetic order, with its orbitals, has less symmetry than the given structure, and so adds to any difference between polarisations. Domains, or warmth, would average that part out. Local fields, which are strong in a molecule or a molecular ion, would lower the index most along its bonds, and can halve the birefringence, though they hardly changed a carbonate's. With Am, spin–orbit coupling could lower the edge by anything from almost nothing to about 1.2 eV, depending on which states form it. If p, d or f levels of Am form a band edge, spin–orbit coupling mixes them, which can brighten a weak or forbidden transition, though not one that parity forbids, and can shrink the spread between polarisations. r²SCAN misplaces the f levels of Am, so the transitions from or to them are unreliable.", "The order of its spins splits polarisations that the given structure makes alike, so the spread of the onsets is unsure, and the birefringence may owe something to that order.", "The remaining notes are on the crystal's structure and ground state.", "The ground state's moments on americium are the spins alone, without the orbital moments that spin–orbit coupling brings. The real moments on americium, and their order, may be quite different, or they may vanish.", "The magnetic order is undecided, since the lowest states are too close to rank with confidence.", "The pattern of the opposed spins is in doubt, since the order that was lowest in rougher runs seems to lack a change of structure by which the ground state gained. The gap depends on the order: in r²SCAN and on the same k-points, another state, with a net moment of 4.0 μB per formula unit, has a gap that is 0.11 eV narrower.", "A distortion to a lower symmetry strains the crystal by up to 0.8% and shifts atoms by up to 0.03 Å, which is averaged out in the structure that is given."]}, "run_times": {"this_property": ["HSE06 single point, 2 runs (16 atoms, 32 k-points, spin-polarised): 2.1 to 3.5 min each on 16 vCPUs (AMD EPYC).", "PBEsol+U single point, 2 runs (16 atoms, 16 k-points, spin-polarised): 14 to 44 s each on 4 vCPUs (AMD EPYC).", "PBEsol+U search for the lowest filling of the orbitals (16 atoms, 16 k-points, spin-polarised, light settings): 87 s on 4 vCPUs (AMD EPYC).", "r²SCAN single point with independent-particle optics, 2 runs (16 atoms, 180 k-points, spin-polarised): 66 s (1 k-point for the optics, 43 empty bands) and 5.9 min (75 empty bands) on 16 vCPUs (AMD EPYC).", "Together these used 3.5 vCPU-hours."]}}